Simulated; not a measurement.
{"stack_from_the_bottom_up": "Cu(111) | about 10 Å of melt-quenched Ta2N | Cu(111)", "subject": "The electrical resistance and the adhesion of a thin melt-quenched film between two conductors, as at the floor of a via in a chip's wiring.", "series": ["Conductors on both sides of about 10 Å of melt-quenched Ta2N (what changes is the conductor)", "Liners between two crystals of Cu(111) (what changes is the liner, which is one sheet, a film of about 1 nm, or a few such films)"], "method": {"structure": "Plane-wave PAW r²SCAN in our DFT code, at 0 K, with a smooth cutoff centred on 510 eV and no spin–orbit coupling. The slab has 197 atoms and 78 Å², with vacuum beyond it and a dipole correction. Its crystals share one plane lattice, at which each bulk was relaxed along the normal. Each lead's outer planes keep that bulk's spacing, and the upper ones move as one block. The rest was relaxed with 10 k-points in the plane and 0.2 eV of Gaussian smearing, without spin.", "search": "The film's atoms were placed at random and heated to 5000 K between frozen leads, at a chosen density, on the learned potential PET-MAD-XS. It was cooled at once or within up to 7 ps (with every mass set to 40 u), and then briefly warmed to 700 K with the leads and its thickness free. Of 45 such quenches, PET-MAD picked the lowest that kept both leads whole and were nowhere much ordered, or else the least ordered. r²SCAN relaxed 3, which can order one further, and its lowest is given. So they're small samples of a very fast quench, chosen against order, and neither the film's lowest form nor a deposited film.", "resistance": "Landauer transmission at zero bias between two semi-infinite perfect crystals, from plane-wave PAW DFT in our DFT code, in r²SCAN, PBEsol and LAK (the meta-GGA of Lebeda, Aschebrock and Kümmel), all on one structure. The junction's potential comes from a slab of 337 atoms, with about 15 Å or more of each crystal, k-points that span 38 Å or more, a Gaussian smearing of 0.1 eV and no search for lower electronic states. Each crystal's potential comes from a bulk run of its own. The plane waves fade out smoothly around 510 eV in r²SCAN, 480 eV in PBEsol and 570 eV in LAK. The conductance per area, G, is averaged over the electrons' energies at 300 K, with the atoms at rest, and is summed over 74 inequivalent k-points in r²SCAN, on a fixed mesh of 12×12. With G₁ and G₂ the perfect crystals' ballistic conductances, the specific resistance is 1/G − (1/G₁ + 1/G₂)/2, a formula that takes the arriving electrons' directions to be randomised. 1 fΩ m² is 10⁻¹⁵ Ω m².", "adhesion": "The stack is parted at the weakest rigid cut that was found, which may run through the film, along one of its faces or just inside a lead. The rigid work of separation leaves each half's atoms as they were. The potentials ranked 101 partings, and r²SCAN their best 3. The relaxed work is the same cut's, and is lowered by any energy that the quenched film frees by rearranging, so that cut or another may relax to much less. The whole film is also parted rigidly from each lead, which strips off any of its light atoms that have bonded to that lead, and can leave one with no neighbour. Each half keeps the stack's plane lattice, and for the relaxed work was shaken and relaxed by r²SCAN, with no search for reconstructions. The energies are single points with 22 k-points and 0.15 eV of smearing, extrapolated to none, each with a search for lower electronic states, which tries other magnetic orders in r²SCAN only. PBEsol and RPBE use r²SCAN's structures, scaled evenly to their own mean volume of the two leads."}, "checks_and_errors": {"resistance": "This method missed its lab check. On sharp joins of 27 pairs of elemental metals, the main method differed from the resistances measured in cold, mostly sputtered multilayers by a factor of 1.8 on average, with 16 too high, and several off by over threefold. A magnet counted by a quarter of the sum of its two spins' resistances. Without the 4 pairs that mix most in those samples the mean factor was 1.6. Where two pairs' measurements differ by over 75%, it ordered them rightly 83% of the time. Through a layer of h-BN it was many orders of magnitude under the one measurement, whose transferred sheet may not have been in clean contact. We found no usable measurement for a conducting liner, a residue or a compound's join. As a second code, SIESTA with TBtrans repeated 88 of our smaller junctions in PBEsol, on the same structures and by the same formula. Of those, 53 had a liner or residue, and 81 were drawn at random. It gave no result on 2 more. It hadn't finished 2 more. Our DFT code's whole resistance differed from SIESTA's by a median 1.9%, and by at most 17%.", "adhesion": "Works of adhesion missed our lab check, on 12 similar pairs, nearly all with Cu. Clean cells at 0 K differed from the measurements, most of which were made hot, by 99% of their size on average (10 too high).", "our_tests_of_these_stacks": "In 12 stacks without a quenched film, longer leads with refined k-points moved the resistance by under 4%, but by 9% through graphene, and in eight denser k-points moved the work by under 1%. The other samples show how much the arrangement matters. No wider repeat or slower quench was tried.", "limits": "Each sample is one small periodic patch, whose atoms are at rest. Semilocal functionals can make an oxide or a nitride conduct too well."}, "layers_in_r²SCAN": {"lower Cu": {"crystal": "fcc", "surface_cells": 14, "principal_strains_in_the_plane_percent": [0.0, 0.0], "strain_along_the_normal_percent": 0.0}, "Ta2N": {"atoms": {"Ta": 38, "N": 19}, "atoms_per_nm2": 73.5, "range_of_their_heights_A": 8.26}, "upper Cu": {"crystal": "fcc", "surface_cells": 14, "principal_strains_in_the_plane_percent": [0.0, 0.0], "strain_along_the_normal_percent": 0.0, "least_angle_between_its_closest_rows_and_those_of_the_crystal_below_deg": 0, "orientation": "the lower lead's, turned by 180° about the normal"}}, "resistance": {"by_method": {"r²SCAN": {"specific_resistance_fOhm_m2": 2.77, "conductance_per_fOhm_m2": 0.2725, "perfect_crystal's_ballistic_conductance_per_fOhm_m2": 1.12, "percent_of_channels_reflected": 75.6, "change_in_the_resistance_on_every_other_k_point_percent": 0.0}, "PBEsol": {"specific_resistance_fOhm_m2": 2.63, "conductance_per_fOhm_m2": 0.2834, "perfect_crystal's_ballistic_conductance_per_fOhm_m2": 1.11, "percent_of_channels_reflected": 74.6, "change_in_the_resistance_on_every_other_k_point_percent": 0.2}, "LAK": {"specific_resistance_fOhm_m2": 2.91, "conductance_per_fOhm_m2": 0.263, "perfect_crystal's_ballistic_conductance_per_fOhm_m2": 1.12, "percent_of_channels_reflected": 76.4, "change_in_the_resistance_on_every_other_k_point_percent": -0.2}}, "range_across_methods_as_percent_of_their_mean": 9.9, "what_it_adds_to_a_via_of_10_by_10_nm_in_r²SCAN_ohm": 27.7}, "adhesion": {"the weakest cut": {"rigid_work_of_separation_J_m2": {"r²SCAN": 2.93, "PBEsol": 3.08, "RPBE": 2.07}, "relaxed_work_of_separation_J_m2": {"r²SCAN": 2.73, "PBEsol": 2.87, "RPBE": 1.95}, "where": "The cut leaves the film whole, and tears 14 Cu from the lower lead (whose planes have 14).", "work_functions_of_the_relaxed_faces_in_r²SCAN_eV": {"lower half": 4.84, "upper half": 4.29}}, "lower Cu | Ta2N": {"rigid_work_of_parting_the_whole_film_from_that_lead_J_m2": {"r²SCAN": 3.72, "PBEsol": 3.89, "RPBE": 2.99}}, "Ta2N | upper Cu": {"rigid_work_of_parting_the_whole_film_from_that_lead_J_m2": {"r²SCAN": 3.45, "PBEsol": 3.65, "RPBE": 2.78}}}, "other_samples": [{"r²SCAN_energy_over_the_given_form_J_m2": 0.088, "r²SCAN_specific_resistance_fOhm_m2": 2.75, "r²SCAN_rigid_work_of_separation_J_m2": 2.99, "r²SCAN_relaxed_work_of_separation_J_m2": 2.78, "notes": ["The film is disordered, apart from any layering.", "The cut leaves the film whole, and tears 14 Cu from the lower lead (whose planes have 14).", "As the halves relaxed, none of the film's 57 atoms moved by over 0.5 Å, and the furthest went 0.3 Å."]}, {"r²SCAN_energy_over_the_given_form_J_m2": 0.764, "r²SCAN_specific_resistance_fOhm_m2": 2.78, "r²SCAN_rigid_work_of_separation_J_m2": 2.99, "r²SCAN_relaxed_work_of_separation_J_m2": 2.67, "notes": ["The film is disordered, apart from any layering.", "The cut leaves the film whole, and tears 14 Cu from the upper lead (whose planes have 14).", "As the halves relaxed, none of the film's 57 atoms moved by over 0.5 Å, and the furthest went 0.3 Å.", "On parting, 2 Cu of the leads moved by over 1 Å (up to 1.2), and the relaxed work includes whatever that rebuilding gains."]}], "bonds_and_charges_in_r²SCAN": {"Ta2N": {"its_atoms": {"Ta": {"atoms": 38, "mean_bader_charge_e": 1.01}, "N": {"atoms": 19, "mean_bader_charge_e": -1.74}}, "their_neighbours": {"N-N": {"shortest_A": 2.59}, "N-Cu": {"shortest_A": 2.56}, "N-Ta": {"shortest_A": 1.99, "within_2.59_A": {"for_each_atom": 5.3, "mean_A": 2.15}}, "Ta-N": {"shortest_A": 1.99, "within_2.59_A": {"for_each_atom": 2.6, "mean_A": 2.15}}, "Ta-Cu": {"shortest_A": 2.52, "within_3.32_A": {"for_each_atom": 1.7, "mean_A": 2.85}}, "Ta-Ta": {"shortest_A": 2.52, "within_3.48_A": {"for_each_atom": 9.4, "mean_A": 3.04}}}, "the_leads'_atoms_that_it_touches_beyond_that_range": {"Cu": {"atoms": 28, "mean_bader_charge_e": -0.18}}}, "the leads' deeper relaxed planes": {"lower Cu": {"Cu": {"atoms": 28, "mean_bader_charge_e": 0.0}}, "upper Cu": {"Cu": {"atoms": 28, "mean_bader_charge_e": 0.0}}}, "net_bader_charge_e_per_nm2": {"lower Cu": -3.4, "Ta2N": 6.7, "upper Cu": -3.3}}, "notes": ["The film is disordered, apart from any layering: in its most ordered slice of 16 heavy atoms, the strongest Bragg peak off the normal has 0.83 of a lattice's amplitude, against 0.70 for random places.", "Of its 19 N atoms, the lower lead bonds to none and the upper to none.", "As the halves relaxed, 3 of the film's 57 atoms moved by over 0.5 Å, and the furthest went 0.8 Å."], "structure": {"about": "The relaxed slab. Its first 28 atoms and its next 28 are perfect crystal, which the lower and the upper lead continue.", "cell_A": [[8.7588, 0.0, 0.0], [2.1897, 8.8496, 0.0], [0.0, 0.0, 43.0]], "atoms_A": [["Cu", 5.839, 5.057, 8.564], ["Cu", 5.839, 7.585, 8.564], ["Cu", 3.65, 1.264, 8.564], ["Cu", 3.65, 3.793, 8.564], ["Cu", 3.65, 6.321, 8.564], ["Cu", 1.46, 0.0, 8.564], ["Cu", 1.46, 2.528, 8.564], ["Cu", 1.46, 5.057, 8.564], ["Cu", 10.219, 7.585, 8.564], ["Cu", 8.029, 1.264, 8.564], ["Cu", 8.029, 3.793, 8.564], ["Cu", 8.029, 6.321, 8.564], ["Cu", 5.839, 0.0, 8.564], ["Cu", 5.839, 2.528, 8.564], ["Cu", 5.109, 6.321, 6.5], ["Cu", 2.92, 0.0, 6.5], ["Cu", 2.92, 2.528, 6.5], ["Cu", 2.92, 5.057, 6.5], ["Cu", 2.92, 7.585, 6.5], ["Cu", 0.73, 1.264, 6.5], ["Cu", 9.489, 3.793, 6.5], ["Cu", 9.489, 6.321, 6.5], ["Cu", 7.299, 0.0, 6.5], ["Cu", 7.299, 2.528, 6.5], ["Cu", 7.299, 5.057, 6.5], ["Cu", 7.299, 7.585, 6.5], ["Cu", 5.109, 1.264, 6.5], ["Cu", 5.109, 3.793, 6.5], ["Cu", 7.02, 4.258, 33.346], ["Cu", 7.02, 1.73, 33.346], ["Cu", 9.21, 8.051, 33.346], ["Cu", 9.21, 5.523, 33.346], ["Cu", 9.21, 2.994, 33.346], ["Cu", 0.451, 0.466, 33.346], ["Cu", 2.641, 6.787, 33.346], ["Cu", 2.641, 4.258, 33.346], ["Cu", 2.641, 1.73, 33.346], ["Cu", 4.83, 8.051, 33.346], ["Cu", 4.83, 5.523, 33.346], ["Cu", 4.83, 2.994, 33.346], ["Cu", 4.83, 0.466, 33.346], ["Cu", 7.02, 6.787, 33.346], ["Cu", 6.29, 5.523, 35.41], ["Cu", 6.29, 2.994, 35.41], ["Cu", 6.29, 0.466, 35.41], ["Cu", 8.48, 6.787, 35.41], ["Cu", 8.48, 4.258, 35.41], ["Cu", 8.48, 1.73, 35.41], ["Cu", 10.67, 8.051, 35.41], ["Cu", 1.911, 5.523, 35.41], ["Cu", 1.911, 2.994, 35.41], ["Cu", 1.911, 0.466, 35.41], ["Cu", 4.1, 6.787, 35.41], ["Cu", 4.1, 4.258, 35.41], ["Cu", 4.1, 1.73, 35.41], ["Cu", 6.29, 8.051, 35.41], ["Cu", 7.936, 1.344, 14.744], ["Cu", 8.046, 3.819, 14.662], ["Cu", 8.021, 6.36, 14.563], ["Cu", 5.829, 0.146, 14.754], ["Cu", 5.67, 2.663, 15.365], ["Cu", 5.865, 5.081, 14.85], ["Cu", 5.897, 7.637, 14.781], ["Cu", 3.68, 1.263, 14.558], ["Cu", 3.476, 3.768, 15.004], ["Cu", 3.689, 6.293, 15.036], ["Cu", 3.691, 8.768, 15.037], ["Cu", 1.438, 2.386, 14.732], ["Cu", 1.459, 5.155, 14.67], ["Cu", 10.166, 7.67, 14.695], ["Cu", 7.265, 2.532, 12.686], ["Cu", 7.27, 5.05, 12.63], ["Cu", 7.275, 7.637, 12.63], ["Cu", 5.121, 1.3, 12.63], ["Cu", 5.086, 3.773, 12.85], ["Cu", 5.106, 6.317, 12.769], ["Cu", 5.068, 8.84, 12.67], ["Cu", 2.904, 2.556, 12.653], ["Cu", 2.962, 5.061, 12.731], ["Cu", 2.945, 7.565, 12.771], ["Cu", 0.706, 1.219, 12.714], ["Cu", 9.499, 3.784, 12.673], ["Cu", 9.5, 6.329, 12.603], ["Cu", 7.282, 0.016, 12.65], ["Cu", 6.55, 3.786, 10.633], ["Cu", 6.556, 6.333, 10.619], ["Cu", 4.363, 0.022, 10.603], ["Cu", 4.377, 2.555, 10.622], ["Cu", 4.396, 5.058, 10.66], ["Cu", 4.377, 7.578, 10.638], ["Cu", 2.175, 1.276, 10.621], ["Cu", 2.19, 3.815, 10.619], ["Cu", 2.21, 6.322, 10.627], ["Cu", 2.199, 8.832, 10.632], ["Cu", 8.754, 2.525, 10.633], ["Cu", 8.751, 5.053, 10.603], ["Cu", 8.755, 7.591, 10.596], ["Cu", 6.571, 1.265, 10.597], ["Cu", 0.446, 0.581, 27.32], ["Cu", 2.629, 6.763, 27.308], ["Cu", 2.729, 4.215, 27.04], ["Cu", 2.588, 1.665, 27.021], ["Cu", 4.825, 8.004, 27.119], ["Cu", 4.847, 5.455, 27.1], ["Cu", 4.805, 2.873, 27.426], ["Cu", 4.756, 0.43, 27.188], ["Cu", 7.092, 6.76, 27.111], ["Cu", 7.008, 4.296, 27.062], ["Cu", 6.997, 1.848, 27.003], ["Cu", 9.194, 8.181, 27.005], ["Cu", 9.299, 5.614, 26.96], ["Cu", 9.267, 3.124, 27.05], ["Cu", 8.464, 1.801, 29.243], ["Cu", 10.652, 8.07, 29.256], ["Cu", 1.894, 5.475, 29.229], ["Cu", 1.918, 2.969, 29.154], ["Cu", 1.923, 0.435, 29.253], ["Cu", 4.109, 6.765, 29.242], ["Cu", 4.08, 4.269, 29.263], ["Cu", 4.054, 1.672, 29.318], ["Cu", 6.297, 8.004, 29.212], ["Cu", 6.291, 5.519, 29.201], ["Cu", 6.32, 3.028, 29.277], ["Cu", 6.294, 0.503, 29.17], ["Cu", 8.521, 6.807, 29.151], ["Cu", 8.489, 4.297, 29.148], ["Cu", 7.76, 3.022, 31.302], ["Cu", 7.747, 0.484, 31.283], ["Cu", 9.936, 6.787, 31.281], ["Cu", 1.176, 4.245, 31.274], ["Cu", 1.185, 1.732, 31.277], ["Cu", 3.366, 8.05, 31.3], ["Cu", 3.358, 5.531, 31.301], ["Cu", 3.363, 3.0, 31.301], ["Cu", 3.373, 0.44, 31.315], ["Cu", 5.566, 6.785, 31.294], ["Cu", 5.556, 4.276, 31.304], ["Cu", 5.566, 1.739, 31.293], ["Cu", 7.762, 8.058, 31.259], ["Cu", 7.756, 5.536, 31.257], ["Ta", 1.312, 1.973, 22.03], ["N", 2.478, 7.762, 20.937], ["Ta", 2.667, 4.601, 21.945], ["N", 7.524, 7.991, 20.123], ["N", 4.363, 0.112, 17.693], ["Ta", 6.151, 1.393, 17.65], ["N", 0.996, 3.751, 20.888], ["Ta", 6.932, 2.862, 22.621], ["Ta", 4.414, 4.745, 17.371], ["Ta", 3.928, 7.517, 22.468], ["Ta", 5.285, 3.446, 19.81], ["Ta", 8.592, 5.227, 21.943], ["N", 7.021, 8.067, 24.331], ["N", 4.224, 7.332, 24.719], ["N", 6.484, 4.509, 23.869], ["Ta", 5.984, 0.883, 24.728], ["N", 2.552, 4.929, 18.171], ["N", 6.225, 6.146, 17.587], ["Ta", 8.861, 6.905, 24.479], ["N", 5.981, 0.932, 22.568], ["Ta", 5.996, 6.352, 24.707], ["N", 8.964, 5.595, 17.227], ["N", 6.943, 4.347, 20.948], ["Ta", 4.131, 2.162, 22.311], ["Ta", 1.999, 6.701, 17.088], ["Ta", 6.205, 1.051, 20.514], ["Ta", 4.805, 7.67, 17.37], ["Ta", 10.048, 8.788, 22.48], ["N", 9.47, 8.38, 17.603], ["Ta", 0.255, 0.812, 17.197], ["N", 8.071, 2.572, 17.547], ["N", 0.937, 0.431, 23.418], ["N", 8.85, 7.143, 22.426], ["Ta", 9.541, 7.735, 19.673], ["Ta", 5.375, 5.155, 22.207], ["Ta", 3.611, 6.19, 19.807], ["Ta", 2.901, 0.337, 24.415], ["Ta", 2.548, 3.124, 19.413], ["Ta", 3.723, 0.538, 19.688], ["Ta", 2.299, 3.1, 24.585], ["Ta", 6.853, 7.917, 22.188], ["N", 1.363, 4.975, 23.638], ["Ta", 5.132, 3.593, 25.034], ["Ta", 2.357, 8.176, 25.134], ["N", 5.297, 6.964, 21.027], ["Ta", 3.184, 1.688, 17.004], ["Ta", 8.376, 4.354, 24.688], ["Ta", 8.178, 2.845, 19.645], ["Ta", 1.191, 3.685, 16.89], ["N", 4.075, 1.987, 24.462], ["Ta", 1.089, 0.367, 19.677], ["Ta", 6.681, 6.128, 19.68], ["Ta", 3.055, 5.66, 24.71], ["Ta", 7.768, 7.367, 16.872], ["Ta", 9.542, 5.186, 19.266], ["Ta", 7.236, 4.376, 17.131], ["Ta", 8.701, 1.817, 24.817]]}, "run_times": ["r²SCAN relaxation of a bulk crystal, in our DFT code (1 atoms): 4 s on 8 vCPUs (AMD EPYC).", "r²SCAN relaxation of the bulk crystals on their common plane lattice, in our DFT code (1 atoms): 8 s on 8 vCPUs (AMD EPYC).", "melting and quenching of the film with the learned potentials PET-MAD-XS and PET-MAD (197 atoms): 2,454 s on 16 vCPUs (AMD EPYC).", "r²SCAN relaxation of the stack, in our DFT code (197 atoms): 111 s on one H100.", "r²SCAN relaxation of the stack, in our DFT code, 2 runs (197 atoms): 89 to 102 s each on one H200.", "r²SCAN single point, in our DFT code, 31 runs (42 to 197 atoms): 28 to 259 s each on one H200.", "search for the weakest rigid cut with the learned potentials PET-MAD-XS and PET-MAD, 3 runs (197 atoms): 180 to 217 s each on 16 vCPUs (AMD EPYC, Intel Xeon).", "r²SCAN relaxation of one of the parted halves, in our DFT code, 6 runs (56 to 141 atoms): 12 to 48 s each on one H200.", "PBEsol relaxation of a bulk crystal, in our DFT code (1 atoms): 6 s on 8 vCPUs (AMD EPYC).", "PBEsol single point, in our DFT code, 9 runs (56 to 197 atoms): 16 to 80 s each on one H200.", "RPBE relaxation of a bulk crystal, in our DFT code (1 atoms): 6 s on 8 vCPUs (AMD EPYC).", "RPBE single point, in our DFT code, 9 runs (56 to 197 atoms): 17 to 84 s each on one H200.", "r²SCAN transmission in our DFT code, 3 runs (337 atoms): 184 to 199 s each on one H200.", "PBEsol transmission in our DFT code (337 atoms): 167 s on one H200.", "LAK transmission in our DFT code (337 atoms): 212 s on one H200."]}